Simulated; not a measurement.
{"material": "HfO2 with In on 6.25% of the cation sites and compensating vacancies on 1.56% of the O sites, as a (111) film at -2% biaxial strain", "series": ["HfO2 with 2 X on cation sites and 1 anion vacancy, in a cell of 32 formula units, as a (111) film at -2% strain: the element X changes", "Fluorite oxides with 2 In on cation sites and 1 anion vacancy, in a cell of 32 formula units, as a (111) film at -2% strain: the host changes", "HfO2 with 2 In on cation sites and 1 anion vacancy, in a cell of 32 formula units, as a (111) film: the strain changes"], "method": "Plane-wave PAW DFT in our DFT code, with static nuclei, in a neutral periodic cell of 32 formula units, Hf30In2O63. Structures were searched with the learned potential PET-MAD, which also proposed the steps, and relaxed on r²SCAN+rVV10's forces at the k-point (¼, ¼, ¼). Values in r²SCAN, PBEsol and LDA are each relaxed again in that functional, on its own lattice, and HSE06's are single points on the r²SCAN+rVV10 structures. Energies, gaps and charges are taken on four k-points that include Γ, after a search for lower electronic states, which also tries spin in the main method, and in the others if the gap is narrow. A gap is between the last filled and the first empty level there, a defect's included. The smooth cutoff is centred at 570 eV, or 510 eV in HSE06. The film is a bulk cell with no surfaces, whose plane is held at this strain from the same composition's stress-free polar phase (positive is tensile). It can stretch and shear out of that plane. The polar phase's long axis is a, its polar and spacer layers alternate along b, and its polar axis is c. Space groups are those of the pure oxides. The starting state was tested for a plateau by relaxing its atoms further, towards 0.001 eV/Å, and then its cell if they moved, and any fall of over 0.5 meV per formula unit was kept. The reversed states and any minimum on a route weren't tested so. The cations are in one fixed quasi-random arrangement. Coordinations are Hoppe's effective ones, with their weighted bond lengths. The dopants' and vacancies' sites aren't searched again in the reversed state, so it can differ in energy. Uniform reversal is a climbing elastic band on which the rows of anions along c are held in step, as is the ions' net shift along a and b. The atoms are otherwise free. A barrier is its top over the starting state. That top wasn't tested for a second unstable direction, so a lower way may lie beside it. The polarisation is half the charge that a reversal moves along c, by Berry phases. Those phases, and the images' and the reversed state's energies, are at (¼, ¼, ¼). The steepest slope is the field along c at which the band's own path would run downhill throughout. Nothing is relaxed in a field, so it only estimates the intrinsic coercive field. Real films switch by nuclei and moving walls, at lower fields. The free path holds no atoms, and its barrier depends on the cell's size. It was searched with PET-MAD, on which its way between the saddles rests. The other methods have only the saddle that is highest in the main one.", "known_errors": ["The checks against measurements give mean differences, for r²SCAN+rVV10 unless another method is named. Our marks were set beforehand. A value's is in brackets, and changes between compositions or stresses have to be within 50% of their size, with 80% going the right way.", "The polarisation by the tetragonal route, against spontaneous ones inferred from Y-doped HfO2 films: 12% off on 3 values (mark 20%). This met our marks.", "That polarisation, against √3 times the remanent one of (111) HfO2 films with Ce, Y or Zr: 2.1 times as large on 5 values (mark 20%); the changes are 46% off; 2 of 2 go the right way. This missed our marks. A remanent value counts only the part of a film that is polar and switches.", "The steepest slope of a uniform reversal's energy against its polarisation, on the route where it's least, against the coercive fields along c of (111) HfO2 films with Ce, Y or Zr: 7.7 times as large on 5 values (mark 50%). This missed our marks. Films switch by nuclei and moving walls.", "Barriers have no measured values. Other dopants weren't checked, nor the effects of vacancies or strain.", "VASP's r²SCAN+rVV10 differs by 4% on 22 barriers (of 74 meV per formula unit on average).", "In undoped crystals, on 24 barriers (of 106 meV per formula unit on average), the differences from the RPA are 5% for r²SCAN+rVV10, 7% for r²SCAN, 5% for PBEsol, 9% for LDA and 12% for HSE06.", "The free path is searched twice, the second time harder, and the lower sound one is kept. ", "Our DFT code warns that the Berry phases' mesh is coarse, but 2×2×4 k-points changed 15 polarisations by 0.3% at most.", "Another quasi-random arrangement of the dopants changed 48 uniform barriers by 11% on average, and 37 meV per formula unit at most."], "starting_state": {"r²SCAN+rVV10": {"a_b_c_A": [5.193, 4.993, 5.031], "angles_deg": [88.5, 88.5, 88.5], "volume_per_cation_site_A3": 32.58, "by_element": {"In": {"coordination": 6.2, "bond_A": 2.168, "bader_charge_e": 2.01}, "Hf": {"coordination": 6.7, "bond_A": 2.115, "bader_charge_e": 2.72}, "O": {"coordination": 3.4, "bond_A": 2.117, "bader_charge_e": -1.36}}, "mean_anion_shifts_from_fluorite_A": {"tetragonal_along_a": 0.334, "polar_along_c": 0.275, "antipolar_along_c": 0.274}, "mean_stress_in_the_plane_GPa": -8.2}, "gap_eV": {"r²SCAN+rVV10": 3.95, "HSE06": 5.09}}, "uniform_reversal": {"by the tetragonal structure": {"motion": "The threefold oxygens go back through their fluorite sites, and the same layers end polar.", "barrier_meV_per_formula_unit": {"r²SCAN+rVV10": 48.7, "r²SCAN": 43.1, "PBEsol": 45.1, "LDA": 47.0, "HSE06": 35.1}, "polarisation_uC_per_cm2": {"r²SCAN+rVV10": 53.1, "r²SCAN": 51.4, "PBEsol": 53.3, "LDA": 55.5}, "steepest_slope_as_a_field_there_and_back_MV_per_cm": {"r²SCAN+rVV10": [13.6, 10.9], "r²SCAN": [12.6, 9.7], "PBEsol": [13.0, 10.1], "LDA": [13.3, 11.0]}, "reversed_state's_energy_meV_per_formula_unit": {"r²SCAN+rVV10": 4.6, "r²SCAN": 5.1, "PBEsol": 5.2, "LDA": 5.2}, "r²SCAN+rVV10": {"tetragonal_minimum": "a distorted one, in which only 23% of the Hf and Zr that could have eight bonds keep them", "polarisation_normal_to_the_film_uC_per_cm2": 31.7, "anions'_mean_travel_against_the_cations_A": 0.56, "effective_charge_of_an_anion_over_that_travel_e": -1.96, "images": {"charge_switched_uC_per_cm2": [0.0, 6.2, 13.9, 22.9, 36.9, 39.4, 47.7, 59.9, 73.8, 86.7, 97.7, 106.2], "energy_meV_per_formula_unit": [0.0, 9.6, 30.1, 39.3, 34.7, 27.7, 24.7, 32.6, 42.7, 49.1, 39.2, 16.2, 4.6], "largest_force_left_eV_per_A": 0.05}}, "top": {"r²SCAN+rVV10": {"a_b_c_A": [5.232, 5.03, 5.066], "angles_deg": [87.7, 87.7, 87.7], "volume_per_cation_site_A3": 33.26, "by_element": {"In": {"coordination": 5.8, "bond_A": 2.191, "bader_charge_e": 1.99}, "Hf": {"coordination": 6.3, "bond_A": 2.109, "bader_charge_e": 2.73}, "O": {"coordination": 3.2, "bond_A": 2.114, "bader_charge_e": -1.36}}, "mean_anion_shifts_from_fluorite_A": {"tetragonal_along_a": 0.314, "polar_along_c": -0.111, "antipolar_along_c": -0.133}, "mean_stress_in_the_plane_GPa": -4.2}, "gap_eV": {"r²SCAN+rVV10": 3.78, "HSE06": 4.85}}}, "with the layers changing roles": {"motion": "The spacer layers turn polar as the polar ones turn into spacers. Halfway is the Pbcn structure, or the tetragonal one where the antipolar shift vanishes.", "barrier_meV_per_formula_unit": {"r²SCAN+rVV10": 51.4, "r²SCAN": 46.9, "PBEsol": 47.2, "LDA": 50.1, "HSE06": 38.9}, "polarisation_uC_per_cm2": {"r²SCAN+rVV10": 53.0, "r²SCAN": 51.4, "PBEsol": 53.3, "LDA": 55.5}, "steepest_slope_as_a_field_there_and_back_MV_per_cm": {"r²SCAN+rVV10": [11.6, 9.7], "r²SCAN": [10.9, 8.6], "PBEsol": [11.2, 8.7], "LDA": [11.6, 9.4]}, "reversed_state's_energy_meV_per_formula_unit": {"r²SCAN+rVV10": 13.3, "r²SCAN": 13.5, "PBEsol": 14.4, "LDA": 15.1}, "antipolar_shift_near_halfway_A": {"r²SCAN+rVV10": 0.02, "r²SCAN": 0.03, "PBEsol": 0.02, "LDA": 0.01}, "r²SCAN+rVV10": {"polarisation_normal_to_the_film_uC_per_cm2": 31.7, "anions'_mean_travel_against_the_cations_A": 0.562, "effective_charge_of_an_anion_over_that_travel_e": -1.95, "images": {"charge_switched_uC_per_cm2": [0.0, 8.9, 17.4, 25.1, 30.8, 45.3, 47.9, 53.5, 63.6, 75.3, 85.7, 96.4, 106.1], "energy_meV_per_formula_unit": [0.0, 12.5, 31.9, 42.2, 44.0, 39.9, 40.5, 40.7, 46.7, 51.6, 45.3, 26.7, 13.3], "largest_force_left_eV_per_A": 0.07}}, "top": {"r²SCAN+rVV10": {"a_b_c_A": [5.222, 5.041, 5.06], "angles_deg": [87.6, 87.9, 87.7], "volume_per_cation_site_A3": 33.22, "by_element": {"In": {"coordination": 6.1, "bond_A": 2.194, "bader_charge_e": 2.02}, "Hf": {"coordination": 6.3, "bond_A": 2.111, "bader_charge_e": 2.73}, "O": {"coordination": 3.2, "bond_A": 2.116, "bader_charge_e": -1.36}}, "mean_anion_shifts_from_fluorite_A": {"tetragonal_along_a": 0.305, "polar_along_c": -0.119, "antipolar_along_c": 0.108}, "mean_stress_in_the_plane_GPa": -3.7}, "gap_eV": {"r²SCAN+rVV10": 4.15, "HSE06": 5.24}}}, "across the cation planes": {"motion": "The threefold oxygens go on through a plane of cations, by the Pbcm structure. That moves charge the opposite way to the other two routes.", "barrier_meV_per_formula_unit": {"r²SCAN+rVV10": 161.4, "r²SCAN": 171.9, "PBEsol": 158.5, "LDA": 156.2, "HSE06": 181.5}, "polarisation_uC_per_cm2": {"r²SCAN+rVV10": 67.0, "r²SCAN": 68.1, "PBEsol": 66.8, "LDA": 66.7}, "steepest_slope_as_a_field_there_and_back_MV_per_cm": {"r²SCAN+rVV10": [21.5, 18.6], "r²SCAN": [22.4, 19.4], "PBEsol": [22.0, 19.2], "LDA": [22.5, 20.2]}, "reversed_state's_energy_meV_per_formula_unit": {"r²SCAN+rVV10": 9.5, "r²SCAN": 9.4, "PBEsol": 9.2, "LDA": 9.8}, "r²SCAN+rVV10": {"polarisation_normal_to_the_film_uC_per_cm2": 40.0, "anions'_mean_travel_against_the_cations_A": 0.68, "effective_charge_of_an_anion_over_that_travel_e": -2.04, "images": {"charge_switched_uC_per_cm2": [0.0, 6.8, 16.7, 29.9, 47.0, 67.1, 85.5, 102.1, 116.3, 127.1, 134.1], "energy_meV_per_formula_unit": [0.0, 8.2, 42.3, 98.2, 146.6, 161.6, 147.8, 101.7, 48.4, 17.4, 9.5], "largest_force_left_eV_per_A": 0.04}}, "top": {"r²SCAN+rVV10": {"a_b_c_A": [5.194, 4.963, 5.008], "angles_deg": [89.1, 88.7, 88.8], "volume_per_cation_site_A3": 32.25, "by_element": {"In": {"coordination": 5.8, "bond_A": 2.152, "bader_charge_e": 2.01}, "Hf": {"coordination": 6.3, "bond_A": 2.11, "bader_charge_e": 2.71}, "O": {"coordination": 3.2, "bond_A": 2.104, "bader_charge_e": -1.35}}, "mean_anion_shifts_from_fluorite_A": {"tetragonal_along_a": 0.361, "polar_along_c": 0.613, "antipolar_along_c": 0.613}, "mean_stress_in_the_plane_GPa": -5.0}, "gap_eV": {"r²SCAN+rVV10": 3.93, "HSE06": 5.04}}}}, "easiest_uniform_route": {"r²SCAN+rVV10": "by the tetragonal structure", "r²SCAN": "by the tetragonal structure", "PBEsol": "by the tetragonal structure", "LDA": "by the tetragonal structure", "HSE06": "by the tetragonal structure"}, "lowest_free_path_found": {"search": "PET-MAD relaxed 14 paths, towards 3 reversed states. The one that was kept, by its r²SCAN+rVV10 top, began as the route with the layers changing roles, taken as a moving front. It has 3 high summits in PET-MAD, of which r²SCAN+rVV10 refined 2.", "barrier_meV_per_formula_unit": {"r²SCAN+rVV10": 33.2, "r²SCAN": 31.8, "PBEsol": 29.8, "LDA": 29.1}, "r²SCAN+rVV10": {"barrier_eV_per_cell": 1.06, "barrier_over_the_lowest_uniform_one": 0.68, "rows_of_oxygen_at_the_top": {"under a fifth of the way": 2, "on their way": 6, "over four fifths of the way": 8}}, "top": {"r²SCAN+rVV10": {"a_b_c_A": [5.17, 5.053, 5.069], "angles_deg": [87.4, 88.3, 88.1], "volume_per_cation_site_A3": 33.05, "by_element": {"In": {"coordination": 5.9, "bond_A": 2.174, "bader_charge_e": 2.01}, "Hf": {"coordination": 6.5, "bond_A": 2.119, "bader_charge_e": 2.73}, "O": {"coordination": 3.3, "bond_A": 2.124, "bader_charge_e": -1.36}}, "mean_anion_shifts_from_fluorite_A": {"tetragonal_along_a": 0.299, "polar_along_c": -0.131, "antipolar_along_c": 0.104}, "mean_stress_in_the_plane_GPa": -3.7}, "gap_eV": {"r²SCAN+rVV10": 4.2, "HSE06": 5.29}}}, "changes": {"from": "HfO2 with In on 6.25% of the cation sites and compensating vacancies on 1.56% of the O sites, as a (111) film at 0% biaxial strain", "the barrier to uniform reversal by the tetragonal structure, in meV per formula unit": {"r²SCAN+rVV10": -16.9, "r²SCAN": -23.4, "PBEsol": -16.6, "LDA": -12.0, "HSE06": -28.2, "methods_agree_on_the_sign": "yes"}, "the barrier to uniform reversal with the layers changing roles, in meV per formula unit": "Not compared, as the two cases' bands pass by different structures halfway.", "the barrier to uniform reversal across the cation planes, in meV per formula unit": {"r²SCAN+rVV10": -22.1, "r²SCAN": -20.6, "PBEsol": -22.6, "LDA": -26.4, "HSE06": -23.9, "methods_agree_on_the_sign": "yes"}, "the barrier on the lowest free path found, in meV per formula unit": {"methods_agree_on_the_sign": "yes", "note": "The two paths lead to different reversed states, by different routes, which the methods can rank differently."}, "the polarisation that reverses by the tetragonal structure, in μC/cm²": {"r²SCAN+rVV10": 3.0, "r²SCAN": 2.9, "PBEsol": 2.8, "LDA": 2.8, "methods_agree_on_the_sign": "yes"}, "the polarisation that reverses across the cation planes, in μC/cm²": {"r²SCAN+rVV10": -1.2, "r²SCAN": -1.2, "PBEsol": -1.1, "LDA": -1.1, "methods_agree_on_the_sign": "yes"}}, "r²SCAN+rVV10_structure_at_the_top_by_the_tetragonal_structure": {"cell_A": [[10.461, 0.201, 0.205], [0.206, 10.057, 0.205], [0.206, 0.201, 10.128]], "fractional_positions": {"In": "0.9867 0.9975 0.0173; 0.2568 0.5138 0.2716", "Hf": "0.9882 0.9996 0.5238; 0.9996 0.2341 0.2749; 0.0090 0.2357 0.7789; 0.9904 0.4837 0.0156; 0.9889 0.4911 0.5184; 0.9962 0.7348 0.2852; 0.0118 0.7364 0.7828; 0.2646 0.0097 0.2850; 0.2599 0.0086 0.7833; 0.2404 0.2451 0.0347; 0.2363 0.2566 0.5256; 0.2577 0.5012 0.7837; 0.2666 0.7514 0.0169; 0.2366 0.7486 0.5259; 0.4900 0.0031 0.0229; 0.4830 0.9986 0.5223; 0.5117 0.2400 0.2804; 0.5076 0.2416 0.7668; 0.4922 0.4945 0.0110; 0.4787 0.5016 0.5172; 0.5171 0.7358 0.2745; 0.5089 0.7388 0.7691; 0.7591 0.0003 0.2824; 0.7581 0.0110 0.7796; 0.7370 0.2466 0.0268; 0.7456 0.2549 0.5257; 0.7635 0.5011 0.2770; 0.7624 0.5107 0.7812; 0.7465 0.7589 0.0196; 0.7495 0.7532 0.5330", "O": "0.1433 0.1114 0.1611; 0.1054 0.1268 0.4113; 0.1488 0.1213 0.6587; 0.1124 0.1185 0.9099; 0.0858 0.3557 0.1356; 0.1478 0.3791 0.3898; 0.0823 0.3626 0.6373; 0.1556 0.3610 0.8847; 0.1560 0.6861 0.1663; 0.0987 0.6309 0.4211; 0.1524 0.6235 0.6638; 0.1138 0.6137 0.9151; 0.1546 0.8711 0.3708; 0.0805 0.8592 0.6308; 0.1533 0.8650 0.8902; 0.3970 0.1444 0.1471; 0.3552 0.1384 0.4013; 0.3973 0.1333 0.6496; 0.3560 0.1359 0.8977; 0.3231 0.4113 0.1030; 0.4102 0.3869 0.3739; 0.3274 0.3950 0.6242; 0.4155 0.3907 0.8645; 0.4173 0.6463 0.1311; 0.3565 0.6430 0.3930; 0.3977 0.6404 0.6414; 0.3625 0.6311 0.8879; 0.3234 0.9090 0.1156; 0.4193 0.8941 0.3654; 0.3252 0.8975 0.6190; 0.4091 0.8845 0.8765; 0.6465 0.1103 0.1480; 0.6072 0.1004 0.3975; 0.6491 0.1215 0.6495; 0.6049 0.1214 0.8997; 0.5792 0.3562 0.1234; 0.6667 0.3414 0.3604; 0.5808 0.3585 0.6133; 0.6585 0.3664 0.8757; 0.6668 0.6237 0.1482; 0.6069 0.5955 0.3923; 0.6489 0.6197 0.6493; 0.6130 0.6225 0.8988; 0.5926 0.8659 0.1301; 0.6668 0.8433 0.3739; 0.5846 0.8628 0.6267; 0.6537 0.8702 0.8811; 0.8911 0.1243 0.1556; 0.8524 0.1251 0.4022; 0.8998 0.1371 0.6496; 0.8538 0.1354 0.8977; 0.8327 0.3804 0.1234; 0.9044 0.3771 0.3847; 0.8268 0.3982 0.6241; 0.9094 0.3866 0.8710; 0.9227 0.5998 0.1670; 0.8533 0.6280 0.4038; 0.9017 0.6349 0.6555; 0.8610 0.6288 0.9093; 0.8664 0.8628 0.1409; 0.9073 0.8840 0.3886; 0.8290 0.8988 0.6270; 0.8998 0.8802 0.8782"}}, "run_times": ["tighter r²SCAN+rVV10 relaxations of the phases in our DFT code, 6 runs (95 atoms): 67 to 136 s each on 8 vCPUs (AMD EPYC 9755, Intel Xeon, Intel Xeon 6975P-C).", "one route's r²SCAN+rVV10 relaxations and elastic bands in our DFT code, with starts and steps from PET-MAD, 4 runs (95 atoms): 797 to 1,097 s each on 8 vCPUs (AMD EPYC 9755).", "a search for paths with PET-MAD, and its r²SCAN+rVV10 saddles in our DFT code, 2 runs (95 atoms): 1,501 to 2,117 s each on 16 vCPUs (AMD EPYC 9755).", "r²SCAN+rVV10 single points in our DFT code, with a search for lower electronic states and Bader charges (95 atoms): 3,033 s on 8 vCPUs (AMD EPYC 9755).", "the phases, bands and saddle relaxed again in r²SCAN, in our DFT code, with steps from PET-MAD (95 atoms): 2,323 s on 8 vCPUs (AMD EPYC 9755).", "tighter r²SCAN relaxations of the phases in our DFT code (95 atoms): 308 s on 8 vCPUs (AMD EPYC 9755).", "r²SCAN single points in our DFT code, with a search for lower electronic states (95 atoms): 1,013 s on 8 vCPUs (AMD EPYC 9755).", "the phases, bands and saddle relaxed again in PBEsol, in our DFT code, with steps from PET-MAD (95 atoms): 2,203 s on 8 vCPUs (AMD EPYC 9755).", "tighter PBEsol relaxations of the phases in our DFT code (95 atoms): 351 s on 8 vCPUs (AMD EPYC 9755).", "PBEsol single points in our DFT code, with a search for lower electronic states (95 atoms): 282 s on 8 vCPUs (AMD EPYC 9755).", "the phases, bands and saddle relaxed again in LDA, in our DFT code, with steps from PET-MAD (95 atoms): 2,001 s on 8 vCPUs (AMD EPYC 9755).", "tighter LDA relaxations of the phases in our DFT code (95 atoms): 258 s on 8 vCPUs (AMD EPYC 9755).", "LDA single points in our DFT code, with a search for lower electronic states (95 atoms): 262 s on 8 vCPUs (AMD EPYC 9755).", "HSE06 single points in our DFT code, with a search for lower electronic states (95 atoms): 76 s on one H100.", "r²SCAN+rVV10 single points in our DFT code, with a search for lower electronic states and Berry phases (95 atoms): 2,387 s on 8 vCPUs (AMD EPYC 9755).", "r²SCAN single points in our DFT code, with a search for lower electronic states and Berry phases (95 atoms): 3,222 s on 8 vCPUs (AMD EPYC 9755).", "PBEsol single points in our DFT code, with a search for lower electronic states and Berry phases (95 atoms): 848 s on 8 vCPUs (AMD EPYC 9755).", "LDA single points in our DFT code, with a search for lower electronic states and Berry phases (95 atoms): 592 s on 8 vCPUs (AMD EPYC 9755)."]}